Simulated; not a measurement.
{"formula": "TlAg2UCl8", "space_group": "P-1", "property": "magnetic ordering temperature, exchange couplings and magnons", "method": {"name": "r²SCAN+U (U = 1 eV on uranium) fit to collinear orders' energies, with a classical Monte Carlo", "program": "The DFT code and UppASD 6.0.2", "known_error": "Our tests had too few crystals with such spins to give its error."}, "notes": ["These values belong to the calculated collinear order, which may well not be the real one, and another order would have others.", "The couplings are from the energies of collinear orders, with the relaxed crystal held. 14 runs were made, in cells of up to 24 atoms. The k-meshes have 24 to 36 points.", "The remaining notes are on the crystal's structure and ground state.", "The ground state's moments on uranium are the spins alone, without the orbital moments that spin–orbit coupling brings. The real moments on uranium, and their order, may be quite different, or they may vanish.", "In our tests on UO₂, CeO₂ and CeF₃, the gap in r²SCAN+U was about 1 to 3 eV too narrow (against the measured gaps in Chen and Kaltsoyannis, J. Phys. Chem. C 126, 11426, 2022; Lukens et al., Chemical Science, 2023; and Itoh et al., Journal of Luminescence, 2009).", "With spin–orbit coupling a gap in r²SCAN+U is usually too narrow, so it needn't be nearer the real one than the gap without.", "r²SCAN+U can choose the wrong magnetic order, or give one to a crystal that really has none."], "caution": "Some of these results are doubtful; see the notes after them.", "structure": {"cell": {"a": 6.267, "b": 6.942, "c": 9.302, "alpha": 110.74, "beta": 92.59, "gamma": 98.28}, "sites": [["Tl", "1a", 0, 0, 0], ["Ag", "2i", 0.4719, 0.326, 0.8171], ["U", "1b", 0, 0, 0.5], ["Cl", "2i", 0.0972, 0.7474, 0.2439], ["Cl", "2i", 0.1524, 0.8021, 0.649], ["Cl", "2i", 0.3636, 0.2395, 0.5337], ["Cl", "2i", 0.4627, 0.2663, 0.065]], "relaxed_in": "r²SCAN+U (U = 1 eV on uranium)", "starting_structure": "a calculated one from the Alexandria database"}, "values": {"curie_temperature_K": null}, "ground_state": {"method": "r²SCAN+U", "program": "dft", "energy_above_hull_meV_per_atom": 54, "magnetic_order": "ferromagnetic", "kind_of_order_is_decided_in_this_method": false}, "notes_on_the_results": {"notes": ["The fit is too poor for any of the figures below to be given as a value. Such a misfit comes from couplings of more than two spins, from orbitals that are filled differently in different orders, or from longer couplings than could be fitted.", "They are fitted to E = −Σ J e·e over pairs of unit vectors, so a positive J favours parallel spins. There are 4 couplings, out to 9.3 Å, which take in those of longer bonds. Of the couplings, 3 are too small to tell from none, and taken as none. The fit misses the energies by 0.01 meV per spin, where those energies span 0.03 meV per spin. The spins are U 1.0 μB, by the orders' net moments. Spin–orbit coupling is left out, and the functional describes the f moments of U badly, so what follows may be far from the truth.", "No coupling reaches 0.01 meV, so its spins are as good as free, and there are no values.", "The remaining notes are on the crystal's structure and ground state.", "The magnetic order is undecided, since the lowest states are too close to rank with confidence."]}, "run_times": {"this_property": ["r²SCAN+U single point, 14 runs (24 atoms, spin-polarised): from 28 s (32 k-points) to 2.1 min (24 k-points) on 16 vCPUs, summing to 20 min."]}}